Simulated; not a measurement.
{"formula": "SrCa2CdF8", "space_group": "Pmmm", "property": "spin–orbit splittings at the band edges", "method": {"name": "r²SCAN with spin–orbit coupling", "program": "dft", "known_error": "In our tests on 11 semiconductors with no atom heavier than tellurium, r²SCAN's split-off energies were typically 5% under the measured ones (in Carrier and Wei, arXiv:cond-mat/0403409), while its gaps are usually too narrow, and its spin splittings have had only one test against measurement (Sakano et al., arXiv:1205.3005)."}, "notes": ["The bands, and so the gap, were made self-consistent with spin–orbit coupling, with no atom moved.", "The crystal has an inversion, which with time reversal keeps every level twofold, so no band's spins are split.", "Coordinates of k are in the reciprocal axes of the conventional cell.", "The remaining notes are on the crystal's structure and ground state.", "The gap of a halide in r²SCAN is typically 25 to 35% too narrow, by our tests."], "values": {"r²SCAN_gap_without_the_coupling_eV": 5.89, "r²SCAN_gap_with_the_coupling_eV": 5.88, "valence_top_at": "zone-boundary point k = (0.5, 0.5, 0)", "conduction_bottom_at": "Γ", "valence_spin_splitting_meV": 0, "valence_spin_splitting_coefficient_α_eV_Å": 0, "conduction_spin_splitting_meV": 0, "conduction_spin_splitting_coefficient_α_eV_Å": 0}, "structure": {"cell": {"a": 3.911, "b": 5.527, "c": 7.769}, "sites": [["Sr", "1a", 0, 0, 0], ["Ca", "2t", 0.5, 0.5, 0.2571], ["Cd", "1c", 0, 0, 0.5], ["F", "2o", 0.5, 0.265, 0], ["F", "2p", 0.5, 0.2462, 0.5], ["F", "4u", 0, 0.256, 0.2614]], "relaxed_in": "r²SCAN", "starting_structure": "a calculated one from the Alexandria database"}, "ground_state": {"method": "r²SCAN", "program": "dft", "energy_above_hull_meV_per_atom": 13, "magnetic_order": "none"}, "notes_on_the_results": {"notes": ["Without the coupling, neither edge is a threefold level that lies clear of the other bands, so no split-off energy is given."]}, "run_times": {"this_property": ["r²SCAN+SOC single point with band energies (12 atoms, 48 k-points, with a search for the band edges over many further k-points): 9 s on 16 vCPUs (Intel Xeon)."]}}